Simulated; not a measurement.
{"formula": "CaPd3Au", "space_group": "Imma", "property": "Mössbauer parameters", "of": {"nucleus": "197Au"}, "method": {"name": "r²SCAN", "program": "dft", "known_error": "Those of linear gold(I) were 11 to 38% too small, and those of square-planar gold(III) up to 1.9 mm/s off, most of all where the measured one is near zero."}, "notes": ["Spin–orbit coupling is left out, which can move the gradients at and beside Au. In our tests it moved some heavy elements' by next to nothing, and Bi's in Bi₂Se₃ by over half.", "The line was fitted to shifts from −1.47 to +2.45 mm/s, so one outside that range may be further off."], "values": {"sites": {"Au": {"isomer_shift_mm_per_s": null, "quadrupole_splitting_mm_per_s": -2.97, "Vzz_1e21_V_per_m2": -27.7, "asymmetry": 0.24, "Vzz_axis": "at 36° to its shortest bond (to Pd)"}}}, "structure": {"cell": {"a": 5.285, "b": 7.444, "c": 9.497}, "sites": [["Ca", "4e", 0, 0.25, 0.4993], ["Pd", "4e", 0, 0.25, 0.2053], ["Pd", "8g", 0.25, 0.5659, 0.25], ["Au", "4a", 0, 0, 0]], "relaxed_in": "r²SCAN", "starting_structure": "a calculated one from the Alexandria database"}, "ground_state": {"method": "r²SCAN", "program": "dft", "energy_above_hull_meV_per_atom": 52, "magnetic_order": "none"}, "notes_on_the_results": {"notes": ["The parameters are for atoms at rest. Velocities are for the γ ray of 77.3 keV. The splitting has the sign of eQVzz, for the ground level's tabulated quadrupole moment Q of +547 mb (Stone, IAEA, INDC(NDS)-0833, 2021).", "At Au the isomer shift comes out as +3.42 mm/s.", "By Löwdin's projections in the DFT code, Au's d orbitals hold 9.72 electrons, and dxy + dx²−y² − (dxz + dyz)/2 − dz² is +0.05, with z along the axis of Vzz. These counts move charge from anions to cations, so they compare only between sites with like neighbours, and to about 0.03 electron. A positive imbalance makes Vzz more positive, but uneven p orbitals, which aren't counted, often outweigh it.", "The isomer shift is against a source in Pt, from the density at the nucleus by a straight line that is fitted to the measured shifts of 12 sites. It misses those by nearly a fifth of their range, so the shift isn't given as a value."]}, "run_times": {"this_property": ["r²SCAN single point with electric field gradients (10 atoms, 2,304 k-points): 27 s on 16 vCPUs (Intel Xeon).", "r²SCAN single point with electric field gradients on a coarser k-mesh as a check (10 atoms, 1,152 k-points): 2.3 min on 4 vCPUs (Intel Xeon).", "r²SCAN single point (10 atoms, 576 k-points): 51 s on 4 vCPUs (Intel Xeon).", "Together these used 20 vCPU-minutes."]}}